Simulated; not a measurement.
{"formula": "PdAu2Bi", "space_group": "F-43m", "property": "Bader charges", "method": {"name": "r²SCAN, with Bader's analysis of the density", "program": "our DFT code", "known_error": "In our tests on over 100 crystals, our DFT code's and VASP's mean charges of an element differed by 0.01 e in the median, and by about 0.3 e at most, in perchlorates, where our DFT code's match a calculation with all the electrons."}, "notes": ["Sites are numbered by element in the order of the structure's list, and are given only where an element's atoms differ by 0.05 e or more.", "A Bader charge is not an oxidation state: in a salt it's usually smaller, and in an alloy it also counts how the atoms share the space.", "Our own script averages the atoms' charges, and gives any maximum of the density on a bond between two like atoms of a non-metal or metalloid to those atoms.", "Electrons between the atoms, as in an electride, count as an atom's unless the density has a maximum there.", "The values leave out spin–orbit coupling."], "structure": {"cell": {"a": 6.766}, "sites": [["Pd", "4a", 0, 0, 0], ["Au", "4b", 0.5, 0.5, 0.5], ["Au", "4c", 0.25, 0.25, 0.25], ["Bi", "4d", 0.75, 0.75, 0.75]], "relaxed_in": "r²SCAN", "starting_structure": "a calculated one from the Open Quantum Materials Database"}, "values": {"mean_charges_e": {"Pd": -0.18, "Au": -0.28, "Bi": 0.74}, "charges_of_unlike_sites_e": {"Au1": -0.34, "Au2": -0.22}, "mean_basin_volumes_Å3": {"Pd": 17.6, "Au": 19.9, "Bi": 20.0}}, "ground_state": {"method": "r²SCAN", "program": "our DFT code", "energy_above_hull_meV_per_atom": 122, "magnetic_order": "none"}, "run_times": {"this_property": ["Our DFT code, r²SCAN single point with Bader charges (4 atoms, 14×14×14 k-mesh): 24 s on 4 vCPUs (Intel Xeon)."]}}